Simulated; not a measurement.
{"fragment": "cyclo[C(CHCH3)CHCHCHCH]", "formula": "C7H8", "covered_by": "I*, 2 in the cell, or 2.1 a nm²", "face": "NiAl(110)", "about": "Part of a network of reactions for the thermal atomic layer deposition of NiAl on itself. The slab was cut from the crystal at rev-vdW-DF2's lattice (a = 2.881 Å), and is 6.2 Å thick, with its lowest 50% of atoms held and Al and Ni outermost. In rev-vdW-DF2 it had the lowest surface energy of 8 endings of 5 low-index faces that aren't polar, each in its smallest cell, at chemical potentials midway between those of the film's equilibria with its two neighbouring solids. In rev-vdW-DF2's tests of this slab with Cl, CO and an adatom, a finer k-mesh than the energies' moved an energy of adsorption by up to 0.02 eV (1.2%), a wider cell (where the site was the same) by 0.01 eV (1.1%), and more held layers by 0.04 eV (2.9%), where the percentages are of those energies' mean size.", "method": "Plane-wave PAW DFT in our DFT code. rev-vdW-DF2 made the structures and vibrations, from starts that learned potentials proposed, and r²SCAN+rVV10, optB88-vdW and RPBE are single points on those structures. optB88-vdW is close kin to rev-vdW-DF2, so their agreement shows little. RPBE has no dispersion, so it binds large fragments too weakly, to the slab and to each other. A star marks what is adsorbed. Energies are electronic, with no zero-point energy unless they say so. PET-MAD ran with D3 dispersion. The slab is Al32Ni32, with its lowest 32 atoms held, in a cell of 0.94 nm² by 22.5 Å, with a dipole correction. Its k-mesh is 2×2 shifted for structures and 3×3 for energies, which are extrapolated from a Gaussian smearing of 0.2 eV. Each energy had a search for lower electronic states. rev-vdW-DF2's also tested for a magnet, and the other methods have spin only where it found one. In a bond or a structure the slab's atoms are marked (s) and the layer's (l), and z is from the slab's highest atom under the layer alone. Atoms count as bonded within 1.22 times the sum of their covalent radii plus 0.1 Å, and hollows of different stacking aren't told apart. Wavenumbers are with the slab held still, so by the reduced mass the stretch of a bond to one of its atoms is too low, by up to about half where that atom is much the lighter. The layer is held still too, so the stretch of a heavy atom's bond to one of its light atoms can be several times too low. The layer's copies are spectators, and whatever the equation names is added to them. Every structure has that same count, which stay whole on the slab but are arranged anew, and its energy is taken against the layer alone, as its own search arranged it, which needn't be the lowest way. What is added can squeeze the spectators into the rest of a small cell, which can cost more than on a wide face at this coverage. Only a metal atom that is added, bare or in a complex, may bond to spectators, and not if one of its ligands is their like. Any other bond to one counts as another species, and so as another step. Whether such a layer would form, or last at a process's temperature, isn't tested here.", "the_layer_alone_in_rev-vdW-DF2": {"copies_by_their_bonds": {"I to 2 Al and 2 Ni": 2}}, "known_errors": ["Against 9 binding energies of H, O and small molecules on Ru, Rh and Ir, derived from measurements, the mean absolute error was 0.33 eV (29% of the mean size) in rev-vdW-DF2, 0.49 (43%) in r²SCAN+rVV10, 0.33 (29%) in optB88-vdW and 0.29 (25%) in RPBE. In rev-vdW-DF2, all of them were too strong. RPBE's error is mostly that of NH₃ and two alkanes, which it binds too weakly or not at all. In rev-vdW-DF2, 7 differences between them of over 0.2 eV (0.61 on average) were 25% off, and 100% had the right sign. So rev-vdW-DF2 missed our pass mark (0.2 eV and 25%, with differences under 50% off and 85% right in sign). Trends between faces are barely tested. No measured case had a halogen, a precursor or a large ligand, or was on Mo or a compound.", "That check is of clean faces. Among spectators only two values were checked, water's binding among O on Ru and CO's barrier to burning among O on Rh (with 0.44 of a layer, against the measured 0.5), and the mean absolute error was 0.18 eV (20% of the mean size) in rev-vdW-DF2, 0.33 (37%) in r²SCAN+rVV10, 0.18 (21%) in optB88-vdW and 0.27 (30%) in RPBE. These are too few for a pass.", "A lower arrangement may exist. A fragment that is no step's reactant has seldom had such a start.", "Of 161 random states and tops on covered faces, a search twice as long from another seed found one lower by over 0.1 eV for 29 (18%), by 1.12 eV at most, and only a higher one for 25. It found one for 1 of the 2 that had none.", "In 14 random cases with no spin in the narrower cells, VASP's r²SCAN+rVV10 gave the saddles' heights over their two ends within 0.008 eV of this program's on average (1.0% of their mean size), and 0.04 eV at worst."], "search": "The learned potential PET-MAD relaxed 72 starts, and then 32 changes to the lowest. Some were set aside, as it broke up (1 start). Another learned potential relaxed the lowest again. DFT relaxed 5 of the proposed structures.", "reaction": "cyclo[C(CHCH3)CHCHCHCH](g) → cyclo[C(CHCH3)CHCHCHCH]*", "its_energy_eV": {"covered": {"rev-vdW-DF2": -1.47, "r²SCAN+rVV10": -1.72, "optB88-vdW": -1.42, "RPBE": 0.33, "range": "2.05 eV, 166% of their mean size (0.30 eV without RPBE)", "signs": "differ, but only by RPBE's"}, "clean": {"rev-vdW-DF2": -1.34, "r²SCAN+rVV10": -1.61, "optB88-vdW": -1.26, "RPBE": 0.28}}, "rise_from_the_clean_face_eV": {"rev-vdW-DF2": -0.13, "r²SCAN+rVV10": -0.11, "optB88-vdW": -0.16, "RPBE": 0.05, "range": "0.21 eV, 187% of their mean size (0.05 eV without RPBE)", "signs": "differ, but only by RPBE's"}, "in_rev-vdW-DF2": {"bonded": "C to 1 Al (×2); C to 1 Ni (×2); C to 1 Al and 1 Ni", "bonded_on_the_clean_face": "C to 1 Al (×2); C to 1 Ni (×2); C to 1 Al and 1 Ni", "bonds_to_the_slab_Å": {"C5–Al(s)": [2.11], "C8–Al(s)": [2.16], "C10–Ni(s)": [2.16], "C12–Ni(s)": [2.23], "C12–Al(s)": [2.55], "C14–Ni(s)": [2.11]}, "own_bonds_Å": {"C1–C5": 1.52, "C5–C7": 1.46, "C7–C8": 1.44, "C8–C10": 1.47, "C10–C12": 1.43, "C7–C14": 1.45, "C12–C14": 1.48}, "bader_charge_e": -1.29, "bader_charges_e": {"C1": 0.03, "C5": -0.46, "C7": -0.07, "C8": -0.42, "C10": -0.14, "C12": -0.24, "C14": -0.17}, "work_function_eV": {"the_layer_alone": 4.53, "with_it": 4.08}, "to_the_nearest_spectators_Å": ["H6–I(l) 2.97", "H9–I(l) 3.05"], "structure_Å": "C1 0.00 0.00 3.07; H2 1.00 0.13 2.63; H3 0.03 0.36 4.12; H4 -0.20 -1.08 3.08; C5 -1.07 0.73 2.26; H6 -2.09 0.48 2.59; C7 -0.91 2.17 2.13; C8 0.34 2.88 2.12; H9 1.25 2.48 2.57; C10 0.07 4.32 2.03; H11 0.72 5.08 2.46; C12 -1.35 4.48 1.92; H13 -1.87 5.35 2.33; C14 -1.97 3.14 1.93; H15 -2.96 2.98 2.38; Al(s) -1.12 0.20 0.22; Al(s) 0.62 2.54 0.00; Ni(s) -0.32 4.98 0.01; Al(s) -2.81 5.01 -0.10; Ni(s) -2.05 2.66 -0.12; I(l) -4.72 -0.81 2.12; I(l) 4.03 3.66 2.12"}, "run_times": ["a search for a fragment's layers with the learned potential PET-MAD (74 atoms): 964 s on 16 vCPUs (AMD EPYC).", "anneals by molecular dynamics, and relaxations with a learned potential, and not DFT (66 atoms): 77 s on one shared H100.", "relaxations with a learned potential, and not DFT, 2 runs (66 to 81 atoms): 1 to 2 s each on one shared H100.", "rev-vdW-DF2 relaxation of a slab in our DFT code, 10 runs (66 to 81 atoms): 34 to 219 s each on 16 vCPUs (AMD EPYC, Intel Xeon).", "rev-vdW-DF2 single point on a slab in our DFT code, with a search for lower electronic states, 3 runs (66 to 81 atoms): 47 to 203 s each on 16 vCPUs (AMD EPYC, Intel Xeon).", "a search for a fragment's poses with the learned potential PET-MAD (79 atoms): 688 s on 16 vCPUs (AMD EPYC).", "a search for a fragment's poses among spectators with the learned potential PET-MAD (81 atoms): 250 s on 16 vCPUs (AMD EPYC).", "r²SCAN+rVV10 single point on a slab in our DFT code, with a search for lower electronic states, 2 runs (66 to 81 atoms): 113 to 210 s each on 16 vCPUs (AMD EPYC, Intel Xeon).", "optB88-vdW single point on a slab in our DFT code, with a search for lower electronic states, 2 runs (66 to 81 atoms): 30 to 38 s each on 16 vCPUs (AMD EPYC).", "RPBE single point on a slab in our DFT code, with a search for lower electronic states, 2 runs (66 to 81 atoms): 31 to 79 s each on 16 vCPUs (AMD EPYC, Intel Xeon).", "rev-vdW-DF2 force constants of an adsorbate by finite differences in our DFT code, 3 runs (81 atoms): 290 to 932 s each on 16 vCPUs (AMD EPYC, Intel Xeon)."]}